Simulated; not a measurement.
{"formula": "InPS4", "space_group": "C222_1", "property": "electric field gradients and quadrupole couplings", "method": {"name": "r²SCAN+rVV10", "program": "dft", "known_error": "In our tests on 74 crystals, 83 quadrupole couplings of various elements lay typically 10% from the measured ones, and within 25% four times in five, though small ones can be far off."}, "notes": ["The gradients are for atoms at rest. Vzz is the tensor's principal value of largest size. A coupling is the size of eQVzz/h, for the isotope's tabulated quadrupole moment Q (Stone, IAEA, INDC(NDS)-0833, 2021). A site's number counts its element's sites in the structure's order.", "Spin–orbit coupling is left out, which can move the gradients at and beside In. In our tests it moved some heavy elements' by next to nothing, and Bi's in Bi₂Se₃ by over half.", "The remaining notes are on the crystal's structure and ground state.", "The gap in r²SCAN+rVV10 is typically 20 to 30% too narrow, by our tests."], "caution": "Some of these results are doubtful; see the notes after them.", "structure": {"cell": {"a": 8.248, "b": 8.403, "c": 8.214}, "sites": [["In", "4b", 0, 0.1883, 0.25], ["P", "4a", 0.339, 0, 0], ["S", "8c", 0.0215, 0.2983, 0.5264], ["S", "8c", 0.2138, 0.0294, 0.788]], "relaxed_in": "r²SCAN+rVV10", "starting_structure": "a calculated one from the Alexandria database"}, "values": {"sites": {"In": {"Vzz_1e21_V_per_m2": -11.5, "asymmetry": 0.49, "Vzz_axis": "along c", "isotope": "115In", "quadrupole_coupling_size_MHz": 214, "highest_NQR_line_MHz": 34.9}, "P": {"Vzz_1e21_V_per_m2": -0.5, "asymmetry": 0.5}, "S1": {"Vzz_1e21_V_per_m2": -17.4, "asymmetry": 0.94, "isotope": "33S", "quadrupole_coupling_size_MHz": 29.2, "highest_NQR_line_MHz": 16.6}, "S2": {"Vzz_1e21_V_per_m2": 17.5, "asymmetry": 0.77, "isotope": "33S", "quadrupole_coupling_size_MHz": 29.4, "highest_NQR_line_MHz": 16.1}}}, "ground_state": {"method": "r²SCAN+rVV10", "program": "dft", "energy_above_hull_meV_per_atom": 37, "magnetic_order": "none"}, "notes_on_the_results": {"notes": ["By Löwdin's projections, In's p orbital along the axis of Vzz holds 0.53 electrons, and the two across it 0.49 each on average. These counts move charge from anions to cations, so they compare only between sites with like neighbours, and to about 0.03 electron. In our tests an imbalance of under 0.2 electron followed the gradient poorly.", "Where the asymmetry is near 1, Vzz's sign and axis say little.", "The remaining notes are on the crystal's structure and ground state.", "Another structure of this formula, a measured one (COD 2106498) in space group I-4, lies 36 meV per atom below the crystal."]}, "run_times": {"this_property": ["r²SCAN+rVV10 single point with electric field gradients (12 atoms, 150 k-points): 21 s on 4 vCPUs (AMD EPYC).", "r²SCAN+rVV10 single point (12 atoms, 150 k-points): 34 s on 4 vCPUs (Intel Xeon).", "Together these used 3.7 vCPU-minutes."]}}